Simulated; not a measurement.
{"fragment": "TaCp", "formula": "TaC5H5", "abbreviations": {"Cp": "cyclopentadienyl, C5H5"}, "face": "Al₃Ta(110)", "about": "Part of a network of reactions for the thermal atomic layer deposition of Al3Ta on itself. The slab was cut from the crystal at rev-vdW-DF2's lattice (a = 3.846, c = 8.550 Å), and is 8.1 Å thick, with its lowest 57% of atoms held and Al outermost. In rev-vdW-DF2 it had the lowest surface energy of 23 endings of 9 low-index faces that aren't polar, each in its smallest cell, at chemical potentials midway between those of the film's equilibria with its two neighbouring solids. In rev-vdW-DF2's tests of this slab with Cl, CO and an adatom, a finer k-mesh than the energies' moved an energy of adsorption by up to 0.01 eV (0.7%), a wider cell (where the site was the same) by 0.01 eV (0.6%), and more held layers by 0.04 eV (2.3%), where the percentages are of those energies' mean size.", "method": "Plane-wave PAW DFT. rev-vdW-DF2 made the structures and vibrations, from starts that learned potentials proposed, and r²SCAN+rVV10, optB88-vdW and RPBE are single points on those structures. optB88-vdW is close kin to rev-vdW-DF2, so their agreement shows little, and RPBE has no dispersion, so it binds large fragments too weakly. A star marks what is adsorbed. Each fragment is alone in its cell on a clean face, where a film that grows is crowded and rough. Energies are electronic, with no zero-point energy unless they say so. The slab is Al66Ta18, with its lowest 48 atoms held, in a cell of 1.40 nm² by 25 Å, with a dipole correction. Its k-mesh is 2×2 shifted for structures and 3×3 for energies, which are extrapolated from a Gaussian smearing of 0.2 eV. Each energy had a search for lower electronic states. rev-vdW-DF2's also tested for a magnet, and the other methods have spin only where it found one. Free molecules and solids were relaxed in rev-vdW-DF2 too, in cells and meshes of their own, and each method has one cutoff for them and the slab. Atoms count as bonded within 1.22 times the sum of their covalent radii plus 0.1 Å, and hollows of different stacking aren't told apart. Wavenumbers are with the slab held still, so by the reduced mass the stretch of a bond to one of its atoms is too low, by up to about half where that atom is much the lighter.", "search": "The learned potential PET-MAD relaxed 112 starts, which were made by docking it at random sites. It then tried 96 changes to the lowest. Another learned potential relaxed 144 more starts. DFT relaxed 5 of the proposed structures.", "known_errors": ["Against 9 binding energies of H, O and small molecules on Ru, Rh and Ir, derived from measurements, the mean absolute error was 0.33 eV (29% of the mean size) in rev-vdW-DF2, 0.49 (43%) in r²SCAN+rVV10, 0.33 (29%) in optB88-vdW and 0.29 (25%) in RPBE. In rev-vdW-DF2, all of them were too strong. RPBE's error is mostly that of NH₃ and two alkanes, which it binds too weakly or not at all. In rev-vdW-DF2, 7 differences between them of over 0.2 eV (0.61 on average) were 25% off, and 100% had the right sign. So rev-vdW-DF2 missed our pass mark (0.2 eV and 25%, with differences under 50% off and 85% right in sign). Trends between faces are barely tested. No measured case had a halogen, a precursor or a large ligand, or was on Mo or a compound.", "In all 26 whole reactions that were checked against tabulated enthalpies (of metal halides, carbonyls and RuO₄), all four methods put the way from the gaseous precursor to the film too far uphill, by a mean 1.6 to 1.9 eV a molecule (47% to 57% of the mean size). Their spread doesn't show this error, and how it's shared among the steps is unknown.", "A random 75 early fragments were searched again, about three times as hard and from another seed. In rev-vdW-DF2 that found a state over 0.1 eV lower (3% of a mean formation energy) in 6 of them, by at most 0.8 eV. The larger ones among them had had about 50 to 65 starts on PET-MAD, where later ones have 112."], "first_starts_that_became_something_else_on_PET-MAD": {"TaH(cyclo[CCHCHCHCH])*": 3}, "formation_energy_eV": {"reaction": "Ta(solid) + 5 CH4(g) → Ta(Cp)* + 7.5 H2(g)", "rev-vdW-DF2": 5.01, "r²SCAN+rVV10": 5.6, "optB88-vdW": 4.97, "RPBE": 6.01, "range": "1.04 eV, 19% of their mean size (0.63 eV without RPBE)", "signs": "agree"}, "in_rev-vdW-DF2": {"bonded": "Ta to 5 Al", "bonds_to_the_slab_Å": {"Ta1–Al(s)": [2.63, 2.74, 2.74, 2.75, 2.75]}, "own_bonds_Å": {"Ta1–C2": 2.38, "Ta1–C4": 2.35, "C2–C4": 1.43, "Ta1–C6": 2.37, "C4–C6": 1.44, "Ta1–C8": 2.42, "C6–C8": 1.43, "Ta1–C10": 2.43, "C2–C10": 1.43, "C8–C10": 1.42}, "bader_charge_e": -0.42, "bader_charges_e": {"Ta1": 0.1, "C2": -0.16, "C4": -0.17, "C6": -0.16, "C8": -0.15, "C10": -0.13}, "work_function_eV": {"clean": 4.01, "with_it": 3.87}, "largest_move_of_a_slab_atom_Å": 0.3, "wavenumbers_cm-1": "33 48 61 95 115 132 312 320 327 584 585 768 775 786 807 819 847 870 985 986 1040 1050 1096 1239 1327 1355 1404 1407 3131 3135 3147 3149 3158", "poses_and_their_eV_above_it_on_the_structures_mesh": [["Ta to 5 Al", 0.0], ["Ta to 4 Al and 1 Ta", 0.11]], "structure_Å": "Ta1 0.00 0.00 1.28; C2 1.07 0.49 3.35; H3 2.06 0.94 3.38; C4 0.80 -0.92 3.29; H5 1.53 -1.72 3.34; C6 -0.63 -1.08 3.29; H7 -1.17 -2.02 3.33; C8 -1.21 0.22 3.36; H9 -2.28 0.45 3.35; C10 -0.17 1.18 3.39; H11 -0.29 2.26 3.44; Al(s) 0.01 0.01 -1.35; Al(s) -1.33 -2.09 0.11; Al(s) 1.34 2.10 0.12; Al(s) 1.35 -2.08 0.12; Al(s) -1.33 2.11 0.12"}, "run_times": ["a search for a fragment's poses with the learned potential PET-MAD (95 atoms): 673 s on 16 vCPUs (AMD EPYC).", "relaxations with a learned potential, and not DFT (95 atoms): 15 s on one shared H100.", "rev-vdW-DF2 relaxation of a slab, 6 runs (84 to 95 atoms): 35 to 909 s each on 16 vCPUs (AMD EPYC, Intel Xeon).", "rev-vdW-DF2 single point on a slab, with a search for lower electronic states, 3 runs (84 to 95 atoms): 18 to 329 s each on 16 vCPUs (AMD EPYC).", "r²SCAN+rVV10 single point on a slab, with a search for lower electronic states, 2 runs (84 to 95 atoms): 126 to 134 s each on 16 vCPUs (AMD EPYC).", "optB88-vdW single point on a slab, with a search for lower electronic states, 2 runs (84 to 95 atoms): 29 to 46 s each on 16 vCPUs (AMD EPYC).", "RPBE single point on a slab, with a search for lower electronic states, 2 runs (84 to 95 atoms): 28 to 109 s each on 16 vCPUs (AMD EPYC, Intel Xeon).", "rev-vdW-DF2 force constants of an adsorbate by finite differences in the DFT code, 2 runs (95 atoms): 716 to 881 s each on 16 vCPUs (Intel Xeon)."]}